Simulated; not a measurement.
{"formula": "LaMnSi2", "space_group": "Cmcm", "property": "dilute substitutional solute", "of": {"solute": "Sb"}, "method": {"name": "r²SCAN supercell, relaxed in a fixed cell and corrected for its strain", "program": "dft", "known_error": "In pure non-magnetic metals, plain r²SCAN missed 22 measured heats of solution by 0.13 eV on average and up to 0.5, 32 changes of volume by 0.6 Å³ and up to 3.8, with transition metals' the worst, and 18 bindings with a vacancy by 0.07 eV and up to 0.2, and all three heats at saturation were 0.3 to 0.7 eV too high; no compound was checked; no magnet was checked in this functional."}, "notes": ["One atom of Sb took the place of one of Si or Mn or La in an antiferromagnetic supercell of 80 atoms that repeats every 9.3 Å, and the atoms were relaxed in the fixed cell. Each of four unlike sites was calculated.", "An element's sites are numbered in the order in which the structure lists them.", "The remaining notes are on the crystal's structure and ground state.", "r²SCAN can give a metal moments that are too large, or that the real one lacks, and can choose the wrong order."], "structure": {"cell": {"a": 4.268, "b": 17.694, "c": 4.159}, "sites": [["La", "4c", 0, 0.0995, 0.25], ["Mn", "4c", 0, 0.7508, 0.25], ["Si", "4c", 0, 0.3272, 0.25], ["Si", "4c", 0, 0.4668, 0.25]], "relaxed_in": "r²SCAN", "starting_structure": "a measured one from the Crystallography Open Database"}, "values": {"replaces": "Si", "site": ["Si", "4c", 0, 0.3272, 0.25], "heat_of_solution_from_its_element_eV": 0.04, "chemical_potential_of_the_replaced_atom_for_that_heat_from_its_element_eV": -0.33, "heat_of_solution_at_saturation_eV": 1.45, "change_of_volume_Å3_per_solute_atom": 13.7}, "ground_state": {"method": "r²SCAN", "program": "dft", "energy_above_hull_meV_per_atom": 0, "magnetic_order": "antiferromagnetic"}, "notes_on_the_results": {"notes": ["Its heat of solution on Si1 is 0.04 eV, counted from rhombohedral Sb (space group R-3m). That is for the growth of the host that favours the solute most, with a chemical potential, counted from the element at 0 K, of −0.33 eV for Si, in equilibrium with solid LaMn₂Si₂ from the Materials Project and solid La₆Si₁₁ (structure by analogy). The heat would be 0.36 eV on Si2, 1.38 eV on Mn and 2.21 eV on La, in the growth that favours each. So those differences needn't be site preferences. The Sb prefers the site of Si1 to that of Mn by 1.35 eV where the host is grown poorest in Si, and the site of Si1 to that of Mn by 1.15 eV where it is poorest in Mn or La. At saturation the heat on Si1 is 1.45 eV, with chemical potentials, counted from the elements at 0 K, of −1.22 eV for Sb and −0.13 eV for Si, in equilibrium with solid LaSb from the Materials Project and solid MnSi from the Materials Project. The higher the heat at saturation, the less dissolves.", "With the Sb on Si1, relaxing moves the nearest atoms: 1 Si by 0.16 Å outwards; 4 Mn by 0.19 Å outwards. The Sb ends 0.10 Å off the site, and as nearest neighbours has 4 Mn at 2.65 Å and 1 Si at 2.73 Å. By the cell's stress and the host's bulk modulus, each atom of Sb would swell the crystal by 13.7 Å³, or 70% of a mean atom's volume. For the fixed cell's strain, 0.02 eV has been taken off its energy there. For a large misfit, larger cells changed the heats by up to 0.2 eV in our three tests, and may change them by more. The Sb has next to no moment.", "On Si2 the Sb would change the volume by +13.8 Å³, and has 3 Si at 2.61 to 2.73 Å. On Mn it would change the volume by +11.4 Å³, and has 4 Si at 2.71 to 2.77 Å and 4 Mn at 2.95 Å. On La it would change the volume by −2.7 Å³, ends 0.75 Å off the site, and has 4 Mn at 2.78 to 2.84 Å and 5 Si at 3.08 to 3.33 Å.", "No site between the atoms was calculated. Each cell was relaxed again after the Sb had been pushed 0.3 Å off its place, so that no symmetry could hold it. That gained no more than 0.02 eV. A lower form may still have been missed. Zero-point motion and the entropy of vibrations are left out."]}, "run_times": {"this_property": ["Choice of a supercell: 2 s on 16 vCPUs (Intel Xeon).", "r²SCAN single point (16 atoms, 540 k-points, spin-polarised): 1.8 min on 4 vCPUs (Intel Xeon 6975P-C).", "r²SCAN single point, 2 runs (16 atoms, 540 k-points, spin-polarised): 4.8 to 4.9 min each on 4 vCPUs (Intel Xeon).", "r²SCAN single point, 4 runs (80 atoms, 108 k-points, spin-polarised): 4.2 to 5.3 min each on 32 vCPUs (AMD EPYC), summing to 20 min.", "r²SCAN relaxation in a fixed cell, 12 runs (80 atoms, 12 k-points, spin-polarised): from 2.3 min (4 steps) to 3.5 min (6 steps) on 16 vCPUs (AMD EPYC), summing to 34 min.", "Together these used 20 vCPU-hours.", "Its runs, timed or not, include those on the perfect crystal, but not any shared ones behind its elements' energies and its competing phases."]}}